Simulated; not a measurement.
{"formula": "C10H22Cl4Se2Sn", "space_group": "C2/c", "property": "Mössbauer parameters", "of": {"nucleus": "119Sn"}, "method": {"name": "r²SCAN+rVV10", "program": "dft", "known_error": "In our tests its isomer shifts missed 27 measured ones by 0.12 mm/s on average, and its splittings were typically a quarter off, and too large for tin(II)."}, "notes": ["The parameters are for atoms at rest. Velocities are for the γ ray of 23.87 keV. The splitting has the sign of eQVzz, for the excited level's tabulated quadrupole moment Q of −132 mb (Stone, IAEA, INDC(NDS)-0833, 2021).", "The isomer shift is against CaSnO₃ or SnO₂, from the density at the nucleus by a straight line that is fitted to the measured shifts of 27 sites. How well it ranks similar crystals hasn't been tested.", "Spin–orbit coupling is left out, which can move the gradients at and beside Sn. In our tests it moved some heavy elements' by next to nothing, and Bi's in Bi₂Se₃ by over half.", "Where the asymmetry is near 1, the signs and Vzz's axis say little.", "The remaining notes are on the crystal's structure and ground state.", "In a crystal of molecules, the gap in r²SCAN+rVV10 was typically 35 to 45% narrower than by G₀W₀ in our tests."], "values": {"sites": {"Sn": {"isomer_shift_mm_per_s": 0.94, "quadrupole_splitting_mm_per_s": 0.14, "Vzz_1e21_V_per_m2": 1.49, "asymmetry": 0.97}}}, "structure": {"cell": {"a": 9.131, "b": 11.59, "c": 16.874, "beta": 101.06}, "sites": [["Sn", "4e", 0, 0.0622, 0.25], ["C", "8f", 0.0345, 0.2374, 0.7945], ["C", "8f", 0.1524, 0.4019, 0.9864], ["C", "8f", 0.1816, 0.4583, 0.3767], ["C", "8f", 0.232, 0.4902, 0.4653], ["C", "8f", 0.2383, 0.1435, 0.6519], ["H", "8f", -0.0004, 0.3154, 0.822], ["H", "8f", 0.0313, 0.4111, 0.9683], ["H", "8f", 0.0627, 0.4359, 0.3654], ["H", "8f", 0.1561, 0.2349, 0.8059], ["H", "8f", 0.1472, 0.0056, 0.0214], ["H", "8f", 0.1772, 0.3842, 0.0511], ["H", "8f", 0.1864, 0.3268, 0.9552], ["H", "8f", 0.1919, 0.4668, 0.8389], ["H", "8f", 0.2124, 0.4177, 0.5036], ["H", "8f", 0.2185, 0.336, 0.285], ["H", "8f", 0.2578, 0.2793, 0.3847], ["Se", "8f", 0.0234, 0.1105, 0.6414], ["Cl", "8f", 0.0537, 0.1989, 0.1519], ["Cl", "8f", 0.2365, 0.4557, 0.6848]], "relaxed_in": "r²SCAN+rVV10", "starting_structure": "a measured one from the Crystallography Open Database"}, "ground_state": {"method": "r²SCAN+rVV10", "program": "dft", "energy_above_hull_meV_per_atom": 32, "magnetic_order": "none"}, "notes_on_the_results": {"notes": ["At Sn the asymmetry is so near 1 that the quadrupole splitting and Vzz have no sign.", "By Löwdin's projections, Sn's valence shell holds 1.13 s and 1.85 p electrons, of which the p orbital along the axis of Vzz holds 0.64 electrons, and the two across it 0.61 each on average. These counts move charge from anions to cations, so they compare only between sites with like neighbours, and to about 0.03 electron. In our tests an imbalance of under 0.2 electron followed the gradient poorly. In a few test crystals an s electron was worth about +3.6 mm/s of shift, and a p electron −0.4."]}, "run_times": {"this_property": ["r²SCAN+rVV10 single point with electric field gradients (78 atoms, 50 k-points): 15 s on 16 vCPUs (AMD EPYC).", "r²SCAN+rVV10 single point (78 atoms, 50 k-points): 37 s on 16 vCPUs (AMD EPYC).", "Together these used 14 vCPU-minutes."]}}